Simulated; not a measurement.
{"formula": "Cu3Ag5", "space_group": "P4mm", "property": "relaxed structure and formation energy", "method": {"name": "r²SCAN", "program": "dft", "known_error": "On alloys and other crystals with few anions or none in our tests, it missed measured formation enthalpies by 0.05 eV per atom and volumes by 1.5% on average. Its competing phases and elements may have used any of our builds. Put on one zero, their energies agreed within 0.13 meV per atom in nine of ten, but about one magnetic run in fifty ended in another state."}, "notes": ["A learned potential took the relaxation's first steps, and DFT finished it. No distortion of lower symmetry was looked for, except any that an order of spins or orbitals brings, so the crystal may be unstable against one.", "The hull is built from a list of measured and predicted phases of these elements, in the same method. Most of those were relaxed by a learned potential and then loosely by DFT, which in a few left the potential's cell as it was.", "In our tests the cohesive energies of 22 transition metals missed by 0.4 eV per atom on average, and a compound carries its elements' errors in proportion.", "The states at the Fermi level are averaged over about 0.1 eV.", "A label such as Cu1 counts that element's sites, in the structure's order.", "The formation energy is relative to fcc Cu and fcc Ag."], "caution": "Some of these results are doubtful; see the notes after them.", "values": {"formation_energy_eV_per_atom": 0.071, "energy_above_hull_meV_per_atom": 71, "cohesive_energy_eV_per_atom": 3.18, "band_gap_eV": 0.0, "states_at_fermi_level_per_eV_per_atom": 0.27, "unenhanced_sommerfeld_coefficient_mJ_per_K2_per_mol_of_atoms": 0.64, "density_g_per_cm3": 10.03, "volume_Å3_per_atom": 15.11, "magnetic_order": "none", "dimensions_of_bonding": 3, "is_polar": true, "nearest_neighbours_Å": {"Cu–Cu": 2.46, "Cu–Ag": 2.69, "Ag–Ag": 2.86}, "neighbours": {"Cu1": "8 Ag at 2.69 Å and 4 Cu at 2.86 Å [cuboctahedron]", "Cu2 and Cu3": "8 Cu (4 at 2.46 and 4 at 2.86 Å) and 4 Ag at 2.69 Å", "Ag1 and Ag5": "4 Cu at 2.69 Å and 8 Ag at 2.86 to 2.92 Å", "Ag2 and Ag4": "12 Ag at 2.86 to 2.92 Å [cuboctahedron]", "Ag3": "8 Cu at 2.69 Å and 4 Ag at 2.86 Å"}, "lowest_mixture_of_other_formulas": [{"formula": "Ag", "share_of_atoms": 0.625}, {"formula": "Cu", "share_of_atoms": 0.375}], "energy_above_that_mixture_meV_per_atom": 71}, "structure": {"cell": {"a": 2.859, "c": 14.78}, "sites": [["Cu", "1a", 0, 0, 0], ["Cu", "1a", 0, 0, 0.2398], ["Cu", "1b", 0.5, 0.5, 0.3345], ["Ag", "1a", 0, 0, 0.4546], ["Ag", "1a", 0, 0, 0.7384], ["Ag", "1b", 0.5, 0.5, 0.1197], ["Ag", "1b", 0.5, 0.5, 0.5967], ["Ag", "1b", 0.5, 0.5, 0.8804]], "relaxed_in": "r²SCAN", "before_relaxation": {"source": "a calculated one from the Open Quantum Materials Database", "space_group": "P4mm", "cell": {"a": 2.851, "c": 15.344}, "sites": [["Cu", "1a", 0, 0, 0], ["Cu", "1a", 0, 0, 0.2409], ["Cu", "1b", 0.5, 0.5, 0.338], ["Ag", "1a", 0, 0, 0.4586], ["Ag", "1a", 0, 0, 0.7395], ["Ag", "1b", 0.5, 0.5, 0.1201], ["Ag", "1b", 0.5, 0.5, 0.5993], ["Ag", "1b", 0.5, 0.5, 0.8802]]}}, "notes_on_the_results": {"notes": ["Another structure of this formula, one from OQMD in space group P4/mmm, lies 25 meV per atom below the crystal. That structure has a formation energy of 0.046 eV per atom and 15.1 Å³ per atom, and is listed with 8 atoms in its primitive cell. On its own mesh of k-points, that structure's gap is zero in r²SCAN.", "No lower state came from starting with parallel spins."]}, "run_times": {"relaxation_and_ground_state": ["The learned potential PET-MAD, first guess at the structure, which DFT may not use (8 atoms): 12 s on 4 vCPUs (AMD EPYC).", "r²SCAN single point, 5 runs (8 atoms): from 10 s (72 k-points, spin-polarised) to 43 s (864 k-points) on 4 vCPUs (Intel Xeon), summing to 2.3 min.", "r²SCAN relaxation (8 atoms, 324 k-points, 4 steps): 34 s on 4 vCPUs (Intel Xeon).", "r²SCAN relaxation (8 atoms, 864 k-points, 6 steps): 40 s on 16 vCPUs (Intel Xeon).", "r²SCAN single point with band energies (8 atoms, 392 k-points, bands at 198 k-points): 57 s on 4 vCPUs (Intel Xeon).", "Together these used 27 vCPU-minutes."]}}